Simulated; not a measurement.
{"formula": "ZnSb2Te", "space_group": "R3m", "property": "refractive index and optical absorption", "method": {"name": "r²SCAN+rVV10 by independent particles, moved to HSE06's gap, without excitons, local fields, phonons or spin–orbit coupling", "program": "dft", "known_error": "In our test on PbTe, whose gap spin–orbit coupling nearly closes, this method falsely made it a solar cell of 28% efficiency."}, "notes": ["Local fields would lower the index and the absorption most for light polarised perpendicular to its layers. In our tests on four layered semiconductors, that index less the one within the layers was 0.2 to 0.6 too high, so a large birefringence may be half the real one, and a small one many times too small or of the wrong sign.", "Coordinates of k are in the reciprocal axes of the conventional cell.", "The remaining notes are on the crystal's structure and ground state.", "Without spin–orbit coupling, a narrow gap in r²SCAN+rVV10 of a compound of Sb, Te, Hg or Tl can be too wide as well as too narrow."], "caution": "Some of these results are doubtful; see the notes after them.", "values": {"refractive_index_at_long_wavelengths": 3.96, "electronic_permittivity": 15.7, "refractive_index_at_589_nm": 4.48, "refractive_index_at_589_nm_by_polarisation": {"across c": 4.38, "along c": 4.66}, "birefringence_at_long_wavelengths": 0.174, "birefringence_at_589_nm": 0.28, "abbe_number": null, "onset_of_direct_absorption_at_1_per_μm_eV": 0.49, "onset_above_band_gap_eV": 0.21, "onset_of_direct_absorption_at_10_per_μm_eV": 1.47, "direct_absorption_at_589_nm_per_μm": 26, "efficiency_of_an_ideal_solar_cell_0.5_μm_thick_by_direct_absorption_percent": 3.9}, "structure": {"cell": {"a": 4.241, "c": 23.973}, "sites": [["Zn", "3a", 0, 0, 0], ["Sb", "3a", 0, 0, 0.1126], ["Sb", "3a", 0, 0, 0.8432], ["Te", "3a", 0, 0, 0.6296]], "relaxed_in": "r²SCAN+rVV10", "starting_structure": "a calculated one from the Alexandria database"}, "ground_state": {"method": "r²SCAN+rVV10", "program": "dft", "energy_above_hull_meV_per_atom": 89, "magnetic_order": "none"}, "notes_on_the_results": {"notes": ["Spin–orbit coupling takes much of HSE06's least direct gap, so this spectrum, which lacks it, may be far from the real one.", "Every transition is moved up by 0.10 eV, which makes the least direct gap 0.49 eV, as in HSE06. The band gap in HSE06 is 0.28 eV, and without phonons nothing is absorbed between the two.", "The transition across r²SCAN+rVV10's least direct gap, at a point near k = (0.03, 0, 1.5), is allowed: its Kane energy 2|p|²/m is 2.01 eV, as a mean over polarisations (1.3 across c and 3.5 along c).", "Up to 7 eV, the mean ε₂, smoothed by 0.1 eV, has peaks of 2.6 at 0.6 eV and 23 at 3.0 eV.", "Light of 589 nm lies above the direct gap, so the index there is the real part of a complex one, which we haven't tested and which can change fast with the wavelength. The mean index doesn't rise from 656 nm to 486, where it is 4.56 and 4.34, so it has no Abbe number.", "Sunlight (AM1.5G) offers 69.0 mA/cm² above the band gap of 0.28 eV, of which a film 500 nm thick on a mirror, with no reflection at its front, absorbs 64.4 by direct transitions. With only the radiative loss of a perfect absorber with that gap, a film's efficiency would be 3.9%.", "Spin–orbit coupling, which is left out, narrows the least direct gap by 0.27 eV, and may move the onsets by as much. A solar cell's efficiency could be far from this one.", "Spin–orbit coupling may invert these bands, which would make this spectrum's edge false.", "The onsets share the error of HSE06's gap. In our tests on 27 semiconductors to which it gave under 1 eV, HSE06 missed the measured gap by 0.2 eV on average."]}, "run_times": {"this_property": ["HSE06 single point with band energies, 2 runs (4 atoms, 196 k-points): 28 s (bands at 5 k-points) and 30 s (bands at 3 k-points) on 16 vCPUs (AMD EPYC).", "r²SCAN+rVV10 single point with independent-particle optics (4 atoms, 338 k-points, 169-point k-mesh for the optics, 52 bands, k·p interpolation between the k-points): 23 s on 4 vCPUs (AMD EPYC).", "r²SCAN+rVV10 single point with independent-particle optics (4 atoms, 338 k-points, 1 k-point for the optics, 7 empty bands): 20 s on 4 vCPUs (AMD EPYC).", "Together these used 18 vCPU-minutes."]}}